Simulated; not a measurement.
{"series": "The ions of TaO2X, in the gas", "what_changes": "the ligand X", "about": "These values are gathered from the members' own records, and the series may have further members that aren't given here. A pair of members is compared in the methods that have both. The methods disagree on it if two put it in opposite orders, each by more than any stated margin, and it's otherwise too close to tell if one is within that margin. Signs are counted likewise. A percentage is null where the mean size is within the margin. Agreement between methods doesn't show that they're right.", "quantities": [{"quantity": "the vertical ionisation energy, in eV", "methods_and_checks": ["Single points in PySCF, in a triple-zeta basis with diffuse functions (quadruple zeta for CCSD(T)), on ωB97X-D3(BJ) structures, with a shared spin–orbit shift and, unless the value is vertical, zero-point energy. A member may never have been made. The check that follows covers only the members that are marked as within it. On 24 measured vertical ionisation energies of transition metals' compounds (d⁰ and d¹⁰ halides and oxides, metallocenes and two carbonyls), ωB97M-V is off by a mean of 0.22 eV (2.3%), which passes the limit of 5% that was set beforehand, as do its trends."], "members": [{"member": "TaO2H (X = H)", "note": "In the reference determinant of B2GP-PLYP-D3(BJ), TaO2H⁺ at the neutral's structure is a mixture of spins (⟨S²⟩ is 0.91, against 0.75 for a pure doublet), which makes B2GP-PLYP-D3(BJ) less sure.", "ωB97M-V": 10.64, "PBE0-D3(BJ)": 10.48, "r²SCAN-D4": 10.42, "B2GP-PLYP-D3(BJ)": 10.94, "CCSD(T)": 10.69}, {"member": "TaO2F (X = F)", "note": "In the reference determinant of B2GP-PLYP-D3(BJ), TaO2F⁺ at the neutral's structure is a mixture of spins (⟨S²⟩ is 0.91, against 0.75 for a pure doublet), which makes B2GP-PLYP-D3(BJ) less sure.", "ωB97M-V": 10.88, "PBE0-D3(BJ)": 10.7, "r²SCAN-D4": 10.6, "B2GP-PLYP-D3(BJ)": 11.16, "CCSD(T)": 10.91}, {"member": "TaO2Cl (X = Cl)", "note": "In the reference determinant of B2GP-PLYP-D3(BJ), TaO2Cl⁺ at the neutral's structure is a mixture of spins (⟨S²⟩ is 0.90, against 0.75 for a pure doublet), which makes B2GP-PLYP-D3(BJ) less sure.", "ωB97M-V": 10.82, "PBE0-D3(BJ)": 10.62, "r²SCAN-D4": 10.51, "B2GP-PLYP-D3(BJ)": 11.08, "CCSD(T)": 10.87}, {"member": "TaO2Br (X = Br)", "ωB97M-V": 10.75, "PBE0-D3(BJ)": 10.51, "r²SCAN-D4": 10.35, "B2GP-PLYP-D3(BJ)": 10.99, "CCSD(T)": 10.78}, {"member": "TaO2I (X = I)", "ωB97M-V": 10.2, "PBE0-D3(BJ)": 10.03, "r²SCAN-D4": 9.81, "B2GP-PLYP-D3(BJ)": 10.07, "CCSD(T)": 10.12}, {"member": "TaO2(OH) (X = OH, hydroxo)", "ωB97M-V": 10.37, "PBE0-D3(BJ)": 10.17, "r²SCAN-D4": 10.06, "B2GP-PLYP-D3(BJ)": 10.61, "CCSD(T)": 10.39}], "agreement": {"margin": 0.05, "all methods": {"on_each_member's_sign": {"agree": 6, "disagree": 0}, "on_each_pair's_order": {"agree": 13, "disagree": 1, "too_close_to_tell": 1}}, "PBE0-D3(BJ) against ωB97M-V": {"on_each_member's_sign": {"agree": 6, "disagree": 0}, "on_each_pair's_order": {"agree": 14, "disagree": 0, "too_close_to_tell": 1}, "mean_difference": -0.192, "mean_absolute_difference_as_percent_of_the_mean_size": 1.8, "mean_absolute_difference_in_changes_between_members_as_percent_of_their_mean_size": 10.5}, "r²SCAN-D4 against ωB97M-V": {"on_each_member's_sign": {"agree": 6, "disagree": 0}, "on_each_pair's_order": {"agree": 14, "disagree": 1}, "mean_difference": -0.318, "mean_absolute_difference_as_percent_of_the_mean_size": 3.0, "mean_absolute_difference_in_changes_between_members_as_percent_of_their_mean_size": 25.3}, "B2GP-PLYP-D3(BJ) against ωB97M-V": {"on_each_member's_sign": {"agree": 6, "disagree": 0}, "on_each_pair's_order": {"agree": 14, "disagree": 0, "too_close_to_tell": 1}, "mean_difference": 0.198, "mean_absolute_difference_as_percent_of_the_mean_size": 2.3, "mean_absolute_difference_in_changes_between_members_as_percent_of_their_mean_size": 47.1}, "CCSD(T) against ωB97M-V": {"on_each_member's_sign": {"agree": 6, "disagree": 0}, "on_each_pair's_order": {"agree": 14, "disagree": 0, "too_close_to_tell": 1}, "mean_difference": 0.0167, "mean_absolute_difference_as_percent_of_the_mean_size": 0.4, "mean_absolute_difference_in_changes_between_members_as_percent_of_their_mean_size": 15.2}}}, {"quantity": "the adiabatic ionisation energy, in eV", "methods_and_checks": ["Single points in PySCF, in a triple-zeta basis with diffuse functions (quadruple zeta for CCSD(T)), on ωB97X-D3(BJ) structures, with a shared spin–orbit shift and, unless the value is vertical, zero-point energy. A member may never have been made. Each ion has the lowest form that any start reached. Other isomers weren't searched for, and may lie lower. The check that follows covers only the members that are marked as within it. On 23 measured adiabatic ionisation energies of transition metals' compounds (small oxides, carbonyls, Cp compounds and three monofluorides), ωB97M-V is off by a mean of 0.22 eV (2.9%), which passes the limit of 5% that was set beforehand, as do its trends."], "members": [{"member": "TaO2H (X = H)", "note": "TaO2H⁺ has 1 new O–H contact at a bonding distance (0.97 Å). So this value isn't comparable with an intact ion's.", "ωB97M-V": 7.87, "PBE0-D3(BJ)": 7.84, "r²SCAN-D4": 7.94, "B2GP-PLYP-D3(BJ)": 8.0, "CCSD(T)": 7.99}, {"member": "TaO2F (X = F)", "ωB97M-V": 10.55, "PBE0-D3(BJ)": 10.41, "r²SCAN-D4": 10.33, "B2GP-PLYP-D3(BJ)": 10.7, "CCSD(T)": 10.61}, {"member": "TaO2Cl (X = Cl)", "ωB97M-V": 10.49, "PBE0-D3(BJ)": 10.33, "r²SCAN-D4": 10.25, "B2GP-PLYP-D3(BJ)": 10.63, "CCSD(T)": 10.55}, {"member": "TaO2Br (X = Br)", "ωB97M-V": 10.43, "PBE0-D3(BJ)": 10.24, "r²SCAN-D4": 10.15, "B2GP-PLYP-D3(BJ)": 10.54, "CCSD(T)": 10.48}, {"member": "TaO2I (X = I)", "ωB97M-V": 9.81, "PBE0-D3(BJ)": 9.74, "r²SCAN-D4": 9.67, "B2GP-PLYP-D3(BJ)": 9.75, "CCSD(T)": 9.76}, {"member": "TaO2(OH) (X = OH, hydroxo)", "ωB97M-V": 9.94, "PBE0-D3(BJ)": 9.8, "r²SCAN-D4": 9.74, "B2GP-PLYP-D3(BJ)": 10.06, "CCSD(T)": 10.02}], "agreement": {"margin": 0.05, "all methods": {"on_each_member's_sign": {"agree": 6, "disagree": 0}, "on_each_pair's_order": {"agree": 15, "disagree": 0}}, "PBE0-D3(BJ) against ωB97M-V": {"on_each_member's_sign": {"agree": 6, "disagree": 0}, "on_each_pair's_order": {"agree": 15, "disagree": 0}, "mean_difference": -0.122, "mean_absolute_difference_as_percent_of_the_mean_size": 1.2, "mean_absolute_difference_in_changes_between_members_as_percent_of_their_mean_size": 6.7}, "r²SCAN-D4 against ωB97M-V": {"on_each_member's_sign": {"agree": 6, "disagree": 0}, "on_each_pair's_order": {"agree": 15, "disagree": 0}, "mean_difference": -0.168, "mean_absolute_difference_as_percent_of_the_mean_size": 1.9, "mean_absolute_difference_in_changes_between_members_as_percent_of_their_mean_size": 13.0}, "B2GP-PLYP-D3(BJ) against ωB97M-V": {"on_each_member's_sign": {"agree": 6, "disagree": 0}, "on_each_pair's_order": {"agree": 15, "disagree": 0}, "mean_difference": 0.0983, "mean_absolute_difference_as_percent_of_the_mean_size": 1.2, "mean_absolute_difference_in_changes_between_members_as_percent_of_their_mean_size": 7.2}, "CCSD(T) against ωB97M-V": {"on_each_member's_sign": {"agree": 6, "disagree": 0}, "on_each_pair's_order": {"agree": 15, "disagree": 0}, "mean_difference": 0.0533, "mean_absolute_difference_as_percent_of_the_mean_size": 0.7, "mean_absolute_difference_in_changes_between_members_as_percent_of_their_mean_size": 5.9}}}, {"quantity": "the adiabatic electron affinity, in eV", "methods_and_checks": ["Single points in PySCF, in a triple-zeta basis with diffuse functions (quadruple zeta for CCSD(T)), on ωB97X-D3(BJ) structures, with a shared spin–orbit shift and, unless the value is vertical, zero-point energy. A member may never have been made. Each ion has the lowest form that any start reached. Other isomers weren't searched for, and may lie lower. The check that follows covers only the members that are marked as within it. On 36 measured adiabatic electron affinities of transition metals' compounds (mostly oxides and carbonyls, with only two halides), ωB97M-V is off by a mean of 0.20 eV (9.8%), which passes the limit of 12% that was set beforehand, as do its trends."], "members": [{"member": "TaO2H (X = H)", "ωB97M-V": 2.23, "PBE0-D3(BJ)": 2.2, "r²SCAN-D4": 2.21, "B2GP-PLYP-D3(BJ)": 2.12, "CCSD(T)": 2.21}, {"member": "TaO2F (X = F)", "ωB97M-V": 2.69, "PBE0-D3(BJ)": 2.68, "r²SCAN-D4": 2.67, "B2GP-PLYP-D3(BJ)": 2.62, "CCSD(T)": 2.69}, {"member": "TaO2Cl (X = Cl)", "ωB97M-V": 2.77, "PBE0-D3(BJ)": 2.75, "r²SCAN-D4": 2.76, "B2GP-PLYP-D3(BJ)": 2.68, "CCSD(T)": 2.76}, {"member": "TaO2Br (X = Br)", "ωB97M-V": 2.79, "PBE0-D3(BJ)": 2.76, "r²SCAN-D4": 2.77, "B2GP-PLYP-D3(BJ)": 2.68, "CCSD(T)": 2.78}, {"member": "TaO2I (X = I)", "ωB97M-V": 2.82, "PBE0-D3(BJ)": 2.77, "r²SCAN-D4": 2.79, "B2GP-PLYP-D3(BJ)": 2.68, "CCSD(T)": 2.79}, {"member": "TaO2(OH) (X = OH, hydroxo)", "ωB97M-V": 2.35, "PBE0-D3(BJ)": 2.33, "r²SCAN-D4": 2.33, "B2GP-PLYP-D3(BJ)": 2.27, "CCSD(T)": 2.37}], "agreement": {"margin": 0.05, "all methods": {"on_each_member's_sign": {"agree": 6, "disagree": 0}, "on_each_pair's_order": {"agree": 12, "disagree": 0, "too_close_to_tell": 3}}, "PBE0-D3(BJ) against ωB97M-V": {"on_each_member's_sign": {"agree": 6, "disagree": 0}, "on_each_pair's_order": {"agree": 12, "disagree": 0, "too_close_to_tell": 3}, "mean_difference": -0.0267, "mean_absolute_difference_as_percent_of_the_mean_size": 1.0, "mean_absolute_difference_in_changes_between_members_as_percent_of_their_mean_size": 5.5}, "r²SCAN-D4 against ωB97M-V": {"on_each_member's_sign": {"agree": 6, "disagree": 0}, "on_each_pair's_order": {"agree": 12, "disagree": 0, "too_close_to_tell": 3}, "mean_difference": -0.02, "mean_absolute_difference_as_percent_of_the_mean_size": 0.8, "mean_absolute_difference_in_changes_between_members_as_percent_of_their_mean_size": 2.3}, "B2GP-PLYP-D3(BJ) against ωB97M-V": {"on_each_member's_sign": {"agree": 6, "disagree": 0}, "on_each_pair's_order": {"agree": 12, "disagree": 0, "too_close_to_tell": 3}, "mean_difference": -0.1, "mean_absolute_difference_as_percent_of_the_mean_size": 3.8, "mean_absolute_difference_in_changes_between_members_as_percent_of_their_mean_size": 10.6}, "CCSD(T) against ωB97M-V": {"on_each_member's_sign": {"agree": 6, "disagree": 0}, "on_each_pair's_order": {"agree": 12, "disagree": 0, "too_close_to_tell": 3}, "mean_difference": -0.00833, "mean_absolute_difference_as_percent_of_the_mean_size": 0.6, "mean_absolute_difference_in_changes_between_members_as_percent_of_their_mean_size": 7.1}}}, {"quantity": "the peak of the total cross section for ionisation by electrons, in Å²", "methods_and_checks": ["The binary-encounter-Bethe (BEB) model, on PySCF's Hartree–Fock orbitals with its threshold moved to DFT's ionisation energy, or on G₀W₀'s levels from ωB97X-D3(BJ). Both have core potentials beyond Ne. On 1 measured peak cross section of a transition metal's compound, BEB on Hartree–Fock's levels is off by 0.30 Å² (2.0%), but that is too few to judge."], "members": [{"member": "TaO2H (X = H)", "BEB on Hartree–Fock's levels": 7.56, "BEB on G₀W₀'s levels": 8.64}, {"member": "TaO2F (X = F)", "BEB on Hartree–Fock's levels": 7.63, "BEB on G₀W₀'s levels": 8.96}, {"member": "TaO2Cl (X = Cl)", "BEB on Hartree–Fock's levels": 9.56, "BEB on G₀W₀'s levels": 11.0}, {"member": "TaO2Br (X = Br)", "BEB on Hartree–Fock's levels": 10.3, "BEB on G₀W₀'s levels": 11.7}, {"member": "TaO2I (X = I)", "BEB on Hartree–Fock's levels": 11.3, "BEB on G₀W₀'s levels": 12.9}, {"member": "TaO2(OH) (X = OH, hydroxo)", "BEB on Hartree–Fock's levels": 8.66, "BEB on G₀W₀'s levels": 10.2}], "agreement": {"BEB on G₀W₀'s levels against BEB on Hartree–Fock's levels": {"on_each_member's_sign": {"agree": 6, "disagree": 0}, "on_each_pair's_order": {"agree": 15, "disagree": 0}, "mean_difference": 1.4, "mean_absolute_difference_as_percent_of_the_mean_size": 15.3, "mean_absolute_difference_in_changes_between_members_as_percent_of_their_mean_size": 11.8}}}, {"quantity": "the mean static electronic polarisability, in Å³", "methods_and_checks": ["ωB97M-V without its VV10 term, in PySCF, with all electrons in x2c-TZVPPall and diffuse functions. The polarisability is the electronic part alone, from the dipole in small static fields. The check that follows covers only the members that are marked as within it. On 16 measured polarisabilities (of hydrides, halides, three metallocenes and OsO4), ωB97M-V is off by a mean of 0.31 Å³ (3.6%), which passes the limit of 6% that was set beforehand, as do its trends."], "members": [{"member": "TaO2H (X = H)", "ωB97M-V": 6.64}, {"member": "TaO2F (X = F)", "ωB97M-V": 5.99}, {"member": "TaO2Cl (X = Cl)", "ωB97M-V": 8.19}, {"member": "TaO2Br (X = Br)", "ωB97M-V": 9.35}, {"member": "TaO2I (X = I)", "ωB97M-V": 11.4}, {"member": "TaO2(OH) (X = OH, hydroxo)", "ωB97M-V": 6.85}]}]}